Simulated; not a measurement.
{"formula": "KNpF6", "space_group": "P-31c", "property": "Mössbauer parameters", "of": {"nucleus": "237Np"}, "method": {"name": "r²SCAN", "program": "dft", "known_error": "In our tests its isomer shifts missed 6 measured ones by 6 mm/s on average, of a range of 92."}, "notes": ["The parameters are for atoms at rest. They are calculated with harder PAW data than usual. Velocities are for the γ ray of 59.54 keV. They are calculated without the U, on the structure and in the magnetic order that r²SCAN+U gave. The coupling is eQVzz, for the ground level's tabulated quadrupole moment Q of +3886 mb (Stone, IAEA, INDC(NDS)-0833, 2021).", "The isomer shift is against NpAl₂, from the density at the nucleus by a straight line that is fitted to the measured shifts of 6 sites. So few sites, of which only one is in a metal, make the known error itself unsure. The one of Np(VI) was missed by 16 mm/s when it was left out of the fit. We haven't compared this nucleus's calculated couplings with measured ones.", "Spin–orbit coupling is left out, which can move the gradients at and beside Np. In our tests it moved some heavy elements' by next to nothing, and Bi's in Bi₂Se₃ by over half.", "The gradients are those of the magnetic state, whose order, uneven filling of the orbitals or slight distortion can give a site a gradient or an asymmetry that the structure's symmetry forbids.", "The remaining notes are on the crystal's structure and ground state.", "The ground state's moments on neptunium are the spins alone, without the orbital moments that spin–orbit coupling brings. The real moments on neptunium, and their order, may be quite different, or they may vanish.", "With spin–orbit coupling a gap in r²SCAN+U is usually too narrow, so it needn't be nearer the real one than the gap without.", "r²SCAN+U can choose the wrong magnetic order, or give one to a crystal that really has none."], "caution": "The crystal's structure or ground state is in some doubt; see the notes after the results.", "values": {"sites": {"Np": {"isomer_shift_mm_per_s": -39, "quadrupole_coupling_mm_per_s": null}}}, "structure": {"cell": {"a": 5.473, "c": 12.374}, "sites": [["K", "2c", "1/3", "2/3", 0.25], ["Np", "2b", 0, 0, 0], ["F", "12i", 0.005, 0.3027, 0.1019]], "relaxed_in": "r²SCAN+U (U = 1 eV on Np)", "starting_structure": "a calculated one from the Alexandria database"}, "ground_state": {"method": "r²SCAN+U", "program": "dft", "energy_above_hull_meV_per_atom": 5, "magnetic_order": "ferromagnetic", "kind_of_order_is_decided_in_this_method": false}, "notes_on_the_results": {"notes": ["At Np the calculation gives a quadrupole coupling eQVzz of −25.05 mm/s, from Vzz = −12.8 along c and η = 0, with Vzz in 10²¹ V/m².", "No quadrupole coupling is given as a value, since the f shell may be partly filled, and this calculation can't be relied on for which of its orbitals are filled.", "No hyperfine field is given, since at Np it usually comes mostly from the 5f electrons' orbital moment, which needs spin–orbit coupling.", "The remaining notes are on the crystal's structure and ground state.", "The magnetic order is undecided, since the lowest states are too close to rank with confidence.", "The electrons with a U may settle in several states, and this is the lowest that a search found in this cell."]}, "run_times": {"this_property": ["r²SCAN single point (16 atoms, 48 k-points, spin-polarised): 44 s on 4 vCPUs (Intel Xeon).", "r²SCAN single point (16 atoms, 147 k-points, spin-polarised): 25 s on 16 vCPUs (Intel Xeon).", "r²SCAN single point with electric field gradients (16 atoms, 147 k-points, spin-polarised, 800 eV cutoff): 67 s on 16 vCPUs (Intel Xeon).", "Together these used 27 vCPU-minutes."]}}